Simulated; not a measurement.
{"formula": "TmAu3", "space_group": "Pmmn", "property": "relaxed structure and ground state", "method": {"name": "rev-vdW-DF2", "program": "VASP 6.6.1", "in_general": "The crystal is relaxed with density functional theory in VASP, a plane-wave PAW code, using rev-vdW-DF2, a nonlocal van der Waals functional, with spin. DFT starts from a learned potential's guess (PET-MAD or PET-OMat) where that lies near the starting structure, and from the starting structure too where the guess goes far. A few collinear magnetic orders are tried wherever a moment survives, and the relaxation keeps the starting symmetry unless such an order lowers it. All this is at 0 K, for perfectly ordered crystals, without zero-point energy, spin–orbit coupling or a Hubbard U. VASP gives the energies, forces and stresses, and our own optimiser moves the atoms and the cell, with the stress corrected for the finite cutoff.", "caveats": ["Holding 4f in the core can leave false steps in formation energy against La and Lu, which keep it in the valence. We haven't measured them in rev-vdW-DF2. A frozen 4f shell overstates the lanthanides' contraction. In our r²SCAN tests against measured cells, insulators' volumes were typically 2% too large with Pr or Nd and 1 to 2% too small with Dy to Tm, against 0.5% too large with Y, La or Lu.", "Our PAW files hold the 4f electrons of Tm in the core, as those of a trivalent ion, so its 4f moments and levels are left out unless a method treats that shell by name."]}, "notes": ["Tm is calculated as trivalent, with its 4f electrons held in the core, so their moment and levels are left out.", "Holding 4f in the core can leave false steps in formation energy against La and Lu, which keep it in the valence. We haven't measured them in rev-vdW-DF2. A frozen 4f shell overstates the lanthanides' contraction. In our r²SCAN tests against measured cells, insulators' volumes were typically 2% too large with Pr or Nd and 1 to 2% too small with Dy to Tm, against 0.5% too large with Y, La or Lu."], "values": {"volume_Å3_per_atom": 19.17, "density_g_per_cm3": 16.45, "formation_energy_eV_per_atom": -0.769, "band_gap_eV": 0.0, "magnetic_order_without_4f_moments": "none"}, "structure": {"origin_choice": 2, "cell": {"a": 4.97, "b": 6.062, "c": 5.09}, "sites": [["Tm", "2a", 0.25, 0.25, 0.1572], ["Au", "2b", 0.25, 0.75, 0.1633], ["Au", "4e", 0.25, 0.5051, 0.6624]], "relaxed_in": "rev-vdW-DF2", "starting_structure": "a calculated one from the Materials Project", "before_relaxation": {"space_group": "Pmmn", "origin_choice": 2, "cell": {"a": 4.958, "b": 6.078, "c": 5.097}, "sites": [["Tm", "2a", 0.25, 0.25, 0.1543], ["Au", "2b", 0.25, 0.75, 0.1644], ["Au", "4e", 0.25, 0.5051, 0.6612]]}}, "notes_on_the_results": {"notes": ["Relaxed TmAu₃: space group Pmmn, 8 atoms in the primitive cell, 19.17 Å³ per atom, 16.45 g/cm³", "Neighbours: Tm has 12 Au at 2.96 to 3.04 Å [anticuboctahedron]. Au1 has 8 Au (2 at 2.94, 2 at 2.95 and 4 at 3.06 Å) and 4 Tm (2 at 2.97 and 2 at 3.03 Å) [anticuboctahedron]. Au2 has 8 Au at 2.94 to 3.09 Å and 4 Tm (1 at 2.96, 1 at 3.00 and 2 at 3.04 Å) [anticuboctahedron].", "Formation energy: −0.769 eV per atom, from hcp Tm (space group P6_3/mmc) and fcc Au (space group Fm-3m).", "Magnetism: no moments. No lower state came from starting with parallel spins. Tm's 4f moment is left out, since its 4f electrons are held in the core.", "Band gap (rev-vdW-DF2): none, so it is a metal. The density of states at the Fermi level, averaged over about 0.1 eV, is 0.33 per eV per atom."]}, "run_times": {"this_calculation": ["The learned potential PET-OMat, first guess at the structure, which DFT may not use (8 atoms): 9 s on 4 vCPUs (AMD EPYC).", "VASP, rev-vdW-DF2 single point, 4 runs (8 atoms): from 48 s (36 k-points, spin-polarised, light settings) to 2.1 min (150 k-points, spin-polarised, light settings) on 16 vCPUs (AMD EPYC), summing to 6.0 min.", "The learned potential PET-OMat, finite-difference Hessian to precondition DFT's relaxation, 2 runs (8 atoms): 10 s each on 4 vCPUs (AMD EPYC).", "VASP, rev-vdW-DF2 relaxation, 2 runs (8 atoms): 4.0 min (120 k-points, 4 steps) and 5.4 min (300 k-points, 3 steps) on 16 vCPUs (AMD EPYC).", "VASP, rev-vdW-DF2 single point with band energies (8 atoms, 300 k-points, bands at 170 k-points): 3.6 min on 16 vCPUs (AMD EPYC).", "Together these used 5.1 vCPU-hours."]}}